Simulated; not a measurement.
{"formula": "Hf3Mn4Si4", "space_group": "Immm", "property": "Bader charges", "method": {"name": "r²SCAN, with Bader's analysis of the density", "program": "our DFT code", "known_error": "In our tests on over 100 crystals, our DFT code's and VASP's mean charges of an element differed by 0.01 e in the median, and by about 0.3 e at most, in perchlorates, where our DFT code's match a calculation with all the electrons."}, "notes": ["Sites are numbered by element in the order of the structure's list, and are given only where an element's atoms differ by 0.05 e or more.", "A Bader charge is not an oxidation state: in a salt it's usually smaller, and in an alloy it also counts how the atoms share the space.", "Our own script averages the atoms' charges, and gives any maximum of the density on a bond between two like atoms of a non-metal or metalloid to those atoms.", "Electrons between the atoms, as in an electride, count as an atom's unless the density has a maximum there.", "The values leave out spin–orbit coupling.", "The remaining notes are on the crystal's structure and ground state.", "r²SCAN can give a metal moments that are too large, or that the real one lacks, and can choose the wrong order."], "caution": "The crystal's structure or ground state is in some doubt; see the notes after the results.", "structure": {"cell": {"a": 3.814, "b": 6.714, "c": 12.969}, "sites": [["Hf", "2a", 0, 0, 0], ["Hf", "4j", 0.5, 0, 0.3763], ["Mn", "8l", 0, 0.3066, 0.3264], ["Si", "4h", 0, 0.1883, 0.5], ["Si", "4i", 0, 0, 0.22]], "relaxed_in": "r²SCAN", "starting_structure": "a calculated one from the Alexandria database"}, "values": {"mean_charges_e": {"Hf": 1.54, "Mn": 0.05, "Si": -1.21}, "charges_of_unlike_sites_e": {"Hf1": 1.64, "Hf2": 1.5, "Si1": -1.32, "Si2": -1.1}, "mean_basin_volumes_Å3": {"Hf": 14.0, "Mn": 12.8, "Si": 18.2}}, "ground_state": {"method": "r²SCAN", "program": "our DFT code", "energy_above_hull_meV_per_atom": 49, "magnetic_order": "antiferromagnetic"}, "notes_on_the_results": {"notes": ["The remaining notes are on the crystal's structure and ground state.", "Against the structure on which the magnetic orders were first compared, the lowest one's relaxation strains the crystal by up to 2.7% and shifts atoms by up to 0.04 Å."]}, "run_times": {"this_property": ["Our DFT code, r²SCAN single point with Bader charges (22 atoms, 270 k-points, spin-polarised): 64 s on 16 vCPUs (AMD EPYC)."]}}